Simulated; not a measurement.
{"formula": "SrLaFeRuO6", "space_group": "Pc", "property": "a calculation that gave no result", "of": {"calculation": "a switching path"}, "method": {"name": "a switching path, for the crystal as relaxed in r²SCAN+U (U = 2.5 eV on Fe)", "program": "The DFT code for the ground state"}, "notes": ["The remaining notes are on the crystal's structure and ground state.", "r²SCAN+U can choose the wrong magnetic order, or give one to a crystal that really has none."], "caution": "The crystal's structure or ground state is in some doubt; see the notes after the results.", "structure": {"cell": {"a": 5.558, "b": 5.549, "c": 9.713, "beta": 125.36}, "sites": [["Sr", "2a", 0, 0.2252, 0], ["La", "2a", 0.4952, 0.2844, 0.5031], ["Fe", "2a", 0.7474, 0.244, 0.2502], ["Ru", "2a", 0.2458, 0.2495, 0.7506], ["O", "2a", 0.001, 0.4752, 0.7826], ["O", "2a", 0.0768, 0.0311, 0.2863], ["O", "2a", 0.4352, 0.477, 0.2214], ["O", "2a", 0.4986, 0.0376, 0.7125], ["O", "2a", 0.5541, 0.262, 1.002], ["O", "2a", 0.927, 0.2425, 0.4993]], "relaxed_in": "r²SCAN+U (U = 2.5 eV on Fe)", "starting_structure": "a calculated one from the Materials Project"}, "ground_state": {"method": "r²SCAN+U", "program": "dft", "energy_above_hull_meV_per_atom": 8, "magnetic_order": "antiferromagnetic"}, "notes_on_the_results": {"notes": ["The polarisation would be the change from a reference, a non-polar structure halfway to the reversed crystal, and each one that DFT was given couldn't be relaxed, or changed too far as it relaxed. The search found only far references, which take a large shear, or a shift of over 1.2 Å for some atom or 0.56 Å as a root mean square. A real crystal may well not switch by so long a route. Of five far references that were found, DFT was given only the nearest two.", "The remaining notes are on the crystal's structure and ground state.", "Against the structure on which the magnetic orders were first compared, the lowest one's relaxation shifts atoms by up to 0.05 Å.", "The crystal has moments on Ru, which has no U, and in our tests on such compounds the gap in r²SCAN+U was typically a third of HSE06's.", "The ground state leaves out spin–orbit coupling, which is strong on Ru, and can change or remove the moments, and with them the order and any gap."]}, "run_times": {"this_calculation": ["The learned potential PET-OMat, screening of polarisation-switching paths (40 atoms, 5 paths): 55 s on 4 vCPUs (Intel Xeon).", "r²SCAN+U relaxation, 8 runs (40 atoms, spin-polarised): from 28 s (36 k-points, 2 steps) to 26 min (80 k-points, 37 steps) on 16 vCPUs (AMD EPYC), summing to 38 min.", "r²SCAN+U single point, 4 runs (40 atoms, spin-polarised): from 42 s (56 k-points) to 1.7 min (72 k-points) on 16 vCPUs, summing to 5.3 min.", "r²SCAN+U relaxation, with its SCF unconverged, 2 runs (40 atoms, 48 k-points, spin-polarised): 8.4 min and 17 min (3 steps) on 16 vCPUs (AMD EPYC).", "r²SCAN+U relaxation, unconverged (40 atoms, 48 k-points, spin-polarised, 40 steps): 3.3 h on 32 vCPUs (Intel Xeon).", "r²SCAN+U relaxation, stopped by an error (40 atoms, 48 k-points, spin-polarised, 40 steps): 4.1 h on 32 vCPUs (Intel Xeon).", "Together these used 257 vCPU-hours."]}}